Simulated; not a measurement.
{"film": "amorphous In–Zn oxide (In:Zn = 1:5)", "defect": "a proton", "series": "Protons in whole cells of amorphous In–Ga–Zn oxides, from film to film", "method": "Plane-wave PAW DFT in our DFT code, at the one k-point (¼, ¼, ¼) and at the film's own fixed lattice. r²SCAN found the structures, with the middle of a smooth cutoff at 330 eV in the searches and then at 540 eV. HSE06, DD-PBE0 and HISS are single points at those structures, at 510 eV. DD-PBE0 has 1/ε∞ = 0.253 of exact exchange, by the film's calculated ε∞, and HISS is a double range-separated hybrid. An even number of electrons was relaxed without spin, and then tested for a lower magnetic state in r²SCAN, but not in the hybrids. \"HSE06, relaxed\" has each structure converged again in HSE06. The search alone was at the k-point (½, ½, ½). A site is named by the metals about its O in the perfect film. The proton was relaxed from three starts on every O, and from more on the lower ones, with no anneal of the film. The hydride was relaxed in holes throughout the cell, and again about the lowest. A minimum or a hop wasn't kept if its atoms that move over 0.5 Å are 20 or more, and form a chain across the cell, and so join their own images. A glass can relax for good when it's disturbed. So at low or limiting minima the defect was undone and the film relaxed, and any gain of over 0.05 eV was added back there, and at each minimum that is nearer to that film than to the first. That test can miss a gain, so a low site may still owe some of its depth to one. It can also find a gain that a form hadn't taken, which puts that form too high. At −1, H was also searched throughout the cell as a hydroxyl beside two electrons that metals trap, mostly by drawing two metals together as the O between them made way. That search was at (¼, ¼, ¼), and passed over any form whose undoing left the glass itself lower. Each such form has its own correction for images. It had no hops, so how fast it arises is unknown. The table's energies are r²SCAN single points at 540 eV on the search's structures. An O's lowest minimum may also be one that the search for hops came upon, and the low sites were searched hardest. The cell's lowest were relaxed again at 540 eV. A linear fit of ours, of the hybrids' energies to interatomic distances, then picked any further minima of charge +1 that a hybrid might put under the lowest, and up to three of those were converged too. One was passed over if it lay in another relaxed film, or if its own or a neighbour's undoing showed a gain in r²SCAN, or by that fit one of over half its depth in a hybrid. No value is the fit's. A formation energy has the Fermi level at the same method's conduction edge, with the atoms at rest, counts O from ½O₂ and H from ½H₂, and has Kumagai and Oba's correction for a charge's images, as the mean over the cell's converged structures at that charge. The level is the Fermi level at which the lowest forms that were found at the two charges tie, wherever they lie in the cell. It's counted from that edge, so one in the gap is negative. Lengths, charges and harmonic wavenumbers are r²SCAN's. In, Ga and Zn count as bonded to O within 2.65, 2.35 and 2.5 Å, and to H within 2.45, 2.2 and 2.25. A bond to O is broken or made if it passes that by 0.15 Å on both sides.", "film's_making": "The film is modelled by 6 cubic, periodic and stoichiometric cells of 150 atoms, with no surface and no hydrogen of their own. A learned potential cooled each from a melt, at 30 K/ps from 1,900 to 700 K, at no pressure. Most compositions were cooled more slowly, but those like this one then tend to crystallise. 2 more of this film's cells were dropped for beginning to crystallise. r²SCAN relaxed the cells to zero pressure, though a cube keeps a shear stress of about 1 GPa, and aged them: it put a vacancy (neutral, and +2) or a proton at each O, or a hydride beside each metal atom, relaxed, undid that and relaxed again, and kept any form that was over 0.04 eV lower with no O–O or metal–metal bond. A wider search can still find lower ones. A sputtered or ALD film isn't made so, and its structure may differ.", "known_errors": "In six cells of different compositions, r²SCAN's search for the proton went on with more starts at every O and about 70% more hops, which lowered the lowest site in one, by 0.06 eV. An anneal by a learned potential, of 32 ps at up to 900 K, then led to a deeper site in two, by 0.12 and 0.18 eV (9 and 15% of the long-range barrier), or in all six, by up to 0.5, if changes that span the cell count. None of those cells was of lowered density. Some of a site's depth in a hybrid may be a gain of the film's that r²SCAN lacks. The remaining tests were of defects at single sites in such films. Forms in five compositions were relaxed again in cells eight times as large, in r²SCAN at the lower cutoff and with no new search. Some bare vacancies then gave their electrons to the band, and fell by 0.4 to 1.5 eV (30% of r²SCAN's gap or more), so the small cell can hold forms that a film wouldn't. They were all three neutral ones whose filled level lay within 0.3 eV of the conduction edge, three of 13 from there to 0.7, and seven of nine at +1 within 0.6, but none of 13 deeper forms. With electrons kept at the defect, 39 levels moved by 0.05 eV (root mean square; 4% of that gap), and 81 formation energies by 0.06, but 20 others, in which more than five atoms move over 0.5 Å, by 0.18 (15%). At the same structures, 16 r²SCAN levels differed in VASP by 0.04 eV, and 40 formation energies by 0.07 (root mean squares; 3 and 5% of the gap). From each method's conduction edge, 29 levels lay on average 0.57 eV higher in r²SCAN than in the RPA with G₀W₀'s edge, and 0.40 higher in HSE06 (19 and 14% of G₀W₀'s gap). DD-PBE0's and HISS's differed from the RPA's by 2 and 5% of it (root mean squares), though their gaps are 17% wider. Those tests were made before the hydroxyl was searched at −1. With about twice the starts its energy stayed within 0.05 eV at 17 of 24 sites, fell at six, by up to 0.3 eV (about 25% of r²SCAN's gap), and rose at one, by 0.4. A site then also starts from the whole cell's other minima, which lowered about one in eight, by a median of 0.3 eV and up to 1.2. Others may be missed by as much. In cells eight times as large, 20 forms with two electrons trapped beside one H were relaxed again too. Five of the nine whose filled level lay over r²SCAN's conduction edge or within 0.3 eV of it gave them to the band, but none of 11 deeper ones. With their electrons kept, their levels moved by 0.05 eV (root mean square; 3% of r²SCAN's gap). With the hydroxyl, 13 r²SCAN levels differed in VASP by 0.02 eV (2% of the gap), and 11 lay on average 0.57 eV over the RPA's, HSE06's 0.36 over, DD-PBE0's 0.04 under and HISS's 0.06 over (19, 12, 1 and 2% of G₀W₀'s gap). The correction for images puts its whole charge at the H, which by a model of two point charges lowers its level by about 0.02 eV.", "lab_check": "We found no measured thermodynamic level or formation energy of this defect in an amorphous film, so those and their trends with composition are unchecked. r²SCAN and HSE06 make H a shallow donor in crystalline ZnO, In₂O₃ and β-Ga₂O₃, as H or muonium is observed to be, while DD-PBE0 and HISS put its (+1/−1) level 0.3 eV under β-Ga₂O₃'s conduction edge. In dense amorphous InGaZnO₄ each method makes the lowest H⁺ stabler than the lowest H⁻ up to the conduction edge, in all eight cells, and in HSE06 no neutral atom was stable at any of 58 sites, as measured carriers and muons imply. A hydroxyl beside two trapped electrons, which was searched after that check, is stabler than the cell's lowest H⁺ at the edge in one of them in DD-PBE0 and HISS, and in none in r²SCAN or HSE06. With no bar set, H⁻'s filled level there (at the 50 or so sites where it stood out from the valence band) was on average 27% shallower in HSE06 than a measured state that grows with H but may be OH's, and 3 to 6% deeper in HISS and DD-PBE0. Five of hydrogen's harmonic wavenumbers in crystalline ZnO and In₂O₃ were 5.3% from measured ones in r²SCAN (root mean square, with the stretches' anharmonicity taken out), which just misses our bar of 5%. HSE06's gap of amorphous InGaZnO₄ is 21% under measured ones, and DD-PBE0's and HISS's are 8 to 9% over.", "cell": {"name": "cell 6", "atoms": "In12 Zn60 O78", "side_Å": 12.22, "film's_density_g/cm³": 5.92, "defects_per_cm³": "5e+20"}, "table_in_r²SCAN": {"columns": "the O and its metals; and at its lowest minimum, H's distances to that O and to the next in Å, the furthest move of an atom of the film in Å, and the energy. Energies are in eV, over the table's lowest.", "rows": ["72 In2Zn 0.969 2.45 0.3 0.51", "73 Zn4 1.015 1.54 1.3 0.80", "74 InZn3 0.972 2.27 0.8 0.32", "75 Zn4 0.974 1.96 1.1 0.75", "76 InZn2 0.974 2.16 0.9 0.49", "77 InZn3 0.981 2.06 1.2 0.63", "78 In2Zn 1.005 1.64 0.6 0.24", "79 InZn3 0.995 1.64 0.9 0.60", "80 Zn4 0.975 2.03 1.1 0.57", "81 InZn3 0.979 1.89 1.3 0.45", "82 InZn3 0.990 1.93 0.9 0.59", "83 Zn4 0.970 2.64 1.4 0.20", "84 In2Zn2 0.972 2.31 0.8 1.34", "85 InZn3 0.992 1.69 0.5 0.59", "86 In2Zn2 1.005 1.66 0.9 1.82", "87 Zn4 0.993 1.67 0.7 0.28", "88 Zn4 0.973 2.29 1.1 0.73", "89 Zn4 0.977 1.97 0.9 1.22", "90 Zn4 1.038 1.48 0.8 0.70", "91 Zn4 0.985 1.97 0.7 0.74", "92 Zn4 0.971 2.11 0.8 0.28", "93 InZn3 1.029 1.58 1.0 0.45", "94 Zn4 1.013 1.61 0.8 0.79", "95 InZn3 0.970 2.49 1.1 0.71", "96 In2Zn2 0.969 2.36 0.7 1.00", "97 Zn4 0.972 2.14 1.2 0.55", "98 In2Zn2 0.997 1.74 1.0 0.76", "99 InZn3 0.976 1.91 0.8 0.39", "100 Zn4 0.980 2.05 0.5 1.11", "101 InZn3 0.972 1.98 1.2 0.61", "102 Zn4 1.019 1.56 1.1 1.01", "103 InZn3 0.971 2.52 0.3 0.86", "104 InZn3 0.988 1.78 0.8 0.92", "105 InZn3 0.973 2.07 0.7 0.58", "106 InZn3 0.969 2.25 1.2 0.45", "107 InZn3 1.018 1.57 0.9 0.29", "108 InZn3 0.986 1.80 0.8 0.69", "109 In2Zn2 0.979 2.14 0.4 0.82", "110 InZn3 1.055 1.44 1.4 0.60", "111 Zn4 0.992 1.71 1.3 0.32", "112 In2Zn2 0.987 1.82 0.6 0.53", "113 In2Zn3 0.986 1.84 0.6 1.05", "114 Zn4 0.971 2.26 0.8 0.11", "115 In2Zn2 1.008 1.60 0.5 0.41", "116 Zn4 1.017 1.57 2.4 0.55", "117 In2Zn2 1.007 1.64 0.5 0.60", "118 Zn4 0.985 1.88 0.9 0.91", "119 InZn3 1.018 1.61 0.8 1.12", "120 Zn4 1.000 1.58 0.8 0.60", "121 InZn2 0.991 1.76 0.9 0.22", "122 InZn3 0.971 2.23 0.6 0.47", "123 InZn3 0.984 1.84 1.3 0.51", "124 InZn3 1.029 1.54 0.9 0.52", "125 In2Zn 1.012 1.52 1.4 0.32", "126 Zn4 0.977 1.99 0.9 0.64", "127 Zn4 0.984 1.80 0.9 0.67", "128 InZn3 0.987 1.71 1.0 0.18", "129 InZn2 1.000 1.66 0.5 0.54", "130 Zn4 0.995 1.69 1.0 0.36", "131 Zn3 0.974 2.28 1.4 0.07", "132 InZn2 0.974 1.98 0.4 0.45", "133 InZn3 0.985 1.92 0.8 1.09", "134 Zn4 0.980 1.88 1.0 0.75", "135 InZn3 1.036 1.48 0.7 0.74", "136 Zn4 0.969 2.19 0.6 0.76", "137 InZn3 1.002 1.62 0.8 0.82", "138 InZn3 0.990 1.71 0.8 0.00", "139 Zn4 0.973 1.98 1.1 0.76", "140 In2Zn2 1.005 1.59 0.5 0.41", "141 InZn3 1.019 1.57 0.8 0.24", "142 InZn3 0.978 1.99 1.2 1.05", "143 InZn3 0.976 2.00 0.5 0.72", "144 Zn4 0.974 2.42 0.6 0.92", "145 In2Zn2 0.973 2.04 0.5 0.29", "146 InZn3 0.975 1.95 0.9 0.66", "147 Zn4 1.010 1.59 1.3 0.23", "148 In2Zn2 0.988 1.77 1.0 0.74", "149 InZn3 0.967 2.83 0.9 0.81"], "mean_eV": 0.62, "standard_deviation_eV": 0.31, "mean_by_metals_eV": {"In2Zn": "0.36 at 3 sites", "InZn2": "0.42 at 4 sites", "InZn3": "0.60 at 31 sites", "Zn4": "0.64 at 27 sites", "In2Zn2": "0.79 at 11 sites"}}, "cell's_gap_eV": {"r²SCAN": 0.99, "HSE06": 2.12, "DD-PBE0": 2.84, "HISS": 3.03, "HSE06, relaxed": 2.14}, "lowest_at_charge_+1": [{"site": "O 138 (InZn3)", "its_metals_in_the_perfect_film_(and_how_many_O_each_has)": "Zn at 1.96 Å (4 O), Zn at 2.00 Å (4 O), Zn at 2.12 Å (4 O), In at 2.24 Å (6 O)", "hydrogen_is": "a hydroxyl", "hydrogen": [{"nearest_O_Å": 0.989, "next_O_Å": 1.72, "between_those_O_Å": 2.7, "nearest_O's_metals": "Zn at 2.04 Å (4 O), Zn at 2.06 Å (4 O), In at 2.48 Å (6 O)", "Bader_charge_e": 0.59}], "H's_wavenumbers_cm⁻¹": [3220, 1150, 990], "film's_change": {"furthest_move": "Zn by 0.80 Å", "move_over_0.5_Å": "1 Zn", "bonds_broken": "1 Zn–O"}, "atoms_within_3.5_Å_xyz": "H 0.00 0.00 0.00; O -0.30 -0.16 0.93; O 0.40 0.19 -1.66; Zn -1.88 1.16 0.81; Zn 2.08 -1.10 -0.46; Zn 1.33 0.41 2.03; O -0.76 2.55 -0.11; O 0.78 -2.50 -0.66; In -1.04 -2.46 0.42; Zn 0.57 2.15 -1.59; In -1.51 -0.08 -2.45; O -2.57 -1.25 -0.42; O 2.70 -0.71 1.27; O 2.14 2.57 -0.52; Zn 1.87 -0.17 -2.88; Zn 0.62 3.23 1.15", "formation_energy_eV": {"r²SCAN": -1.22, "HSE06": -1.02, "DD-PBE0": -0.71, "HISS": -0.66, "HSE06, relaxed": -1.01}}, {"site": "O 131 (Zn3)", "its_metals_in_the_perfect_film_(and_how_many_O_each_has)": "Zn at 1.88 Å (4 O), Zn at 1.90 Å (4 O), Zn at 1.94 Å (4 O)", "hydrogen_is": "a hydroxyl", "hydrogen": [{"nearest_O_Å": 0.974, "next_O_Å": 2.28, "between_those_O_Å": 3.26, "nearest_O's_metals": "Zn at 2.04 Å (4 O), Zn at 2.13 Å (4 O), Zn at 2.17 Å (5 O)", "Bader_charge_e": 0.57}], "H's_wavenumbers_cm⁻¹": [3584, 936, 863], "film's_change": {"furthest_move": "O by 1.44 Å", "move_over_0.5_Å": "4 O and 1 Zn", "bonds_broken": "1 In–O and 3 Zn–O", "bonds_made": "1 In–O and 2 Zn–O"}, "atoms_within_3.5_Å_xyz": "H 0.00 0.00 0.00; O -0.42 0.30 0.82; O 1.04 -0.66 -1.92; Zn 0.79 1.89 1.24; Zn -2.04 1.24 -0.27; Zn 0.06 -1.39 2.02; O -0.41 2.03 -1.40; O 2.37 1.06 0.31; O 1.27 -2.24 0.72; Zn 2.67 -0.84 0.38; Zn 0.71 -2.53 -1.05; In 1.79 1.31 -1.84; Zn -2.18 -2.13 0.12; O -2.98 -0.47 -0.69; Zn -0.59 -1.04 -2.91; O -1.19 -2.51 -1.52", "formation_energy_eV": {"r²SCAN": -1.15, "HSE06": -0.91, "DD-PBE0": -0.6, "HISS": -0.58, "HSE06, relaxed": -0.89}}, {"site": "O 138 (InZn3)", "its_metals_in_the_perfect_film_(and_how_many_O_each_has)": "Zn at 1.96 Å (4 O), Zn at 2.00 Å (4 O), Zn at 2.12 Å (4 O), In at 2.24 Å (6 O)", "hydrogen_is": "a hydroxyl", "hydrogen": [{"nearest_O_Å": 1.0, "next_O_Å": 1.64, "between_those_O_Å": 2.63, "nearest_O's_metals": "Zn at 1.96 Å (4 O), Zn at 2.17 Å (5 O), In at 2.42 Å (6 O)", "Bader_charge_e": 0.61}], "H's_wavenumbers_cm⁻¹": [2994, 1202, 1037], "film's_change": {"furthest_move": "Zn by 1.06 Å", "move_over_0.5_Å": "2 Zn and 2 O", "bonds_broken": "1 In–O and 2 Zn–O", "bonds_made": "1 In–O and 2 Zn–O"}, "atoms_within_3.5_Å_xyz": "H 0.00 0.00 0.00; O -0.17 -0.22 0.96; O 0.04 0.26 -1.62; Zn -2.01 0.93 0.80; Zn 2.01 -1.27 -0.33; Zn 1.32 0.27 2.14; O 0.58 -2.50 -0.61; In -1.22 -2.35 0.50; Zn 0.27 2.20 -1.54; O -1.05 2.52 -0.02; O -2.62 -0.84 -0.12; In -1.90 -0.01 -2.30; Zn 1.57 -0.13 -2.72; O 1.84 2.59 -0.46; O 2.69 -1.19 1.46; Zn 0.37 3.18 1.22; O 3.13 -0.09 -1.42", "formation_energy_eV": {"r²SCAN": -1.13, "HSE06": -0.9, "DD-PBE0": -0.58, "HISS": -0.42, "HSE06, relaxed": -1.01}, "notes": ["Converging it again in HSE06 moved an atom by 0.7 Å, to the same structure as another site, so the two count once in relaxed HSE06."]}], "lowest_H⁻_at_charge_−1,_from_153_starts": [{"hydrogen_is": "H on metal", "hydrogen": [{"nearest_O_Å": 2.6, "its_metals": "Zn at 1.66 Å (3 O), Zn at 1.68 Å (3 O)", "Bader_charge_e": -0.41}], "H's_wavenumbers_cm⁻¹": [1517, 1147, 535], "film's_change": {"furthest_move": "O by 0.75 Å", "move_over_0.5_Å": "1 O", "bonds_broken": "1 Zn–O", "bonds_made": "1 In–O and 1 Zn–O"}, "atoms_within_3.5_Å_xyz": "H 0.00 0.00 0.00; Zn -1.10 -0.89 -0.86; Zn 0.90 -0.92 1.08; O -0.23 2.58 0.26; O 2.16 -1.72 -0.22; O -0.52 -2.06 1.81; O -2.22 0.53 -1.66; Zn -1.50 2.27 -1.07; O -0.32 -1.64 -2.50; Zn 1.57 -1.76 -2.02; O -2.73 -1.58 0.04; Zn 1.63 2.74 0.36; O 2.44 -0.38 2.16; O -1.19 0.11 3.10; Zn -2.42 -1.34 1.96; Zn 3.43 -0.17 -0.54; O 2.02 0.06 -2.85", "formation_energy_eV": {"r²SCAN": 0.7, "HSE06": 0.57, "DD-PBE0": 0.24, "HISS": 0.07, "HSE06, relaxed": 0.54}}, {"hydrogen_is": "H on metal", "hydrogen": [{"nearest_O_Å": 2.614, "its_metals": "Zn at 1.73 Å (3 O), Zn at 1.74 Å (3 O), Zn at 2.19 Å (5 O)", "Bader_charge_e": -0.45}], "H's_wavenumbers_cm⁻¹": [1351, 993, 703], "film's_change": {"furthest_move": "O by 1.70 Å", "move_over_0.5_Å": "6 O and 3 Zn", "bonds_broken": "1 In–O and 5 Zn–O", "bonds_made": "1 In–O and 5 Zn–O"}, "atoms_within_3.5_Å_xyz": "H 0.00 0.00 0.00; Zn 1.23 -1.21 0.08; Zn -1.35 0.05 1.09; Zn -1.18 -1.26 -1.34; O 1.32 -0.76 2.12; O 0.48 -0.50 -2.55; O -0.01 -2.71 -0.24; O -1.18 1.99 1.44; O -2.62 -0.92 0.01; Zn 0.63 2.59 0.96; O -0.73 2.21 -1.60; In 1.19 1.57 -2.19; O 2.17 2.04 -0.12; O 3.05 -1.49 -0.72; O -1.82 -0.45 2.93; Zn -0.12 -1.61 3.10", "formation_energy_eV": {"r²SCAN": 0.94, "HSE06": 0.79, "DD-PBE0": 0.47, "HISS": 0.37, "HSE06, relaxed": 0.78}}], "level_(+1/−1)_with_H⁻_alone_at_−1,_from_the_conduction_edge_eV": {"r²SCAN": 0.96, "HSE06": 0.79, "DD-PBE0": 0.47, "HISS": 0.36, "HSE06, relaxed": 0.78}, "methods_agree_on_its_sign": true, "lowest_hydroxyls_beside_two_trapped_electrons_at_charge_−1,_from_405_starts": [{"hydrogen_is": "a hydroxyl", "hydrogen": [{"nearest_O_Å": 0.995, "next_O_Å": 1.65, "between_those_O_Å": 2.62, "nearest_O's_metals": "Zn at 1.99 Å (5 O), Zn at 2.02 Å (4 O), In at 2.58 Å (4 O)", "Bader_charge_e": 0.6}], "trapped_electrons": {"of_the_highest_filled_level": "In with 4 O has 18% (and gains 0.64 e), Zn with 3 O has 15% (and gains 0.34 e)", "closest_of_those_metals": "In–Zn at 2.55 Å, against 2.90 in the perfect film"}, "H's_wavenumbers_cm⁻¹": [3113, 1158, 890], "film's_change": {"furthest_move": "O by 1.16 Å", "move_over_0.5_Å": "2 O and 1 Zn", "bonds_broken": "1 In–O and 1 Zn–O", "bonds_made": "3 Zn–O"}, "atoms_within_3.5_Å_xyz": "H 0.00 0.00 0.00; O 0.12 0.06 0.99; O -0.51 -0.42 -1.52; Zn 0.10 -1.93 1.37; Zn -1.03 1.60 1.47; Zn -2.12 0.88 -1.41; Zn 1.21 -1.61 -1.81; O 1.60 -2.35 0.14; O -1.69 2.37 -0.28; Zn 0.16 2.79 -1.17; In -1.77 -2.14 -1.22; In 2.40 0.36 2.14; O 0.75 3.08 0.84; O -1.60 -2.84 0.81; Zn -0.27 0.14 -3.39; O -2.67 0.57 2.08; O -3.26 -0.73 -0.99", "formation_energy_eV": {"r²SCAN": 0.71, "HSE06": 0.5, "DD-PBE0": 0.2, "HISS": 0.4, "HSE06, relaxed": 0.48}, "notes": ["Here, in r²SCAN, the highest filled level lies over the conduction edge or within 0.3 eV of it, so in a larger cell the band may take its electrons.", "The film doesn't go back once this form is undone, but in r²SCAN stays 0.08 eV over where it began, which could hide a gain of its own."]}, {"hydrogen_is": "a hydroxyl", "hydrogen": [{"nearest_O_Å": 0.994, "next_O_Å": 1.62, "between_those_O_Å": 2.6, "nearest_O's_metals": "Zn at 1.92 Å (4 O), Zn at 1.93 Å (3 O)", "Bader_charge_e": 0.62}], "trapped_electrons": {"of_the_highest_filled_level": "Zn with 3 O has 14% (and gains 0.44 e), Zn with 3 O has 10% (and gains 0.31 e), Zn with 3 O has 10% (and gains 0.25 e)", "closest_of_those_metals": "Zn–Zn at 2.57 Å, against 2.86 in the perfect film"}, "H's_wavenumbers_cm⁻¹": [3070, 1153, 850], "film's_change": {"furthest_move": "O by 2.16 Å", "move_over_0.5_Å": "1 O", "bonds_broken": "2 Zn–O", "bonds_made": "2 Zn–O"}, "atoms_within_3.5_Å_xyz": "H 0.00 0.00 0.00; O 0.24 -0.94 -0.23; O -0.23 1.60 0.07; Zn -1.18 -1.81 -1.19; Zn -1.52 1.46 -1.32; Zn 1.64 1.91 0.14; Zn 1.05 -2.09 1.08; O -2.24 -0.30 -1.89; O -1.22 -0.86 2.71; Zn -0.07 0.81 2.99; Zn -1.58 2.47 1.13; O 1.56 1.69 2.23; O 3.18 0.88 -0.68; O 2.71 -1.20 1.76; O 0.75 2.07 -2.67", "formation_energy_eV": {"r²SCAN": 0.74, "HSE06": 0.59, "DD-PBE0": 0.29, "HISS": 0.41, "HSE06, relaxed": 0.54}, "notes": ["Here, in r²SCAN, the highest filled level lies over the conduction edge or within 0.3 eV of it, so in a larger cell the band may take its electrons."]}, {"hydrogen_is": "a hydroxyl", "hydrogen": [{"nearest_O_Å": 0.977, "next_O_Å": 1.72, "between_those_O_Å": 2.61, "nearest_O's_metals": "In at 2.13 Å (5 O), In at 2.15 Å (6 O)", "Bader_charge_e": 0.58}], "trapped_electrons": {"of_the_highest_filled_level": "Zn with 3 O has 16% (and gains 0.44 e), In with 4 O has 15% (and gains 0.58 e)", "closest_of_those_metals": "Zn–In at 2.66 Å, against 3.54 in the perfect film"}, "H's_wavenumbers_cm⁻¹": [3425, 1067, 796], "film's_change": {"furthest_move": "O by 3.75 Å", "move_over_0.5_Å": "3 O and 1 Zn", "bonds_broken": "2 In–O and 4 Zn–O", "bonds_made": "2 In–O and 1 Zn–O"}, "atoms_within_3.5_Å_xyz": "H 0.00 0.00 0.00; O -0.87 0.40 -0.19; O 1.14 -0.65 1.11; Zn -0.39 0.17 2.26; Zn 0.10 -2.26 0.63; Zn 2.40 0.52 0.15; In -1.58 -0.70 -1.88; In -0.53 2.52 -0.09; O 1.50 2.08 -0.59; O -1.68 -2.08 -0.17; Zn 0.94 1.34 -2.37; O -0.16 2.13 1.99; O 0.30 -0.45 -2.89; O -0.94 2.11 -2.33; O 0.66 -3.13 -1.12; O -2.42 -0.11 2.39", "formation_energy_eV": {"r²SCAN": 0.95, "HSE06": 0.75, "DD-PBE0": 0.44, "HISS": 0.5, "HSE06, relaxed": 0.73}, "notes": ["Here, in r²SCAN, the highest filled level lies over the conduction edge or within 0.3 eV of it, so in a larger cell the band may take its electrons.", "The film doesn't go back once this form is undone, but in r²SCAN stays 1.64 eV over where it began, which could hide a gain of its own."]}], "that_level_with_the_lower_of_H⁻_and_a_hydroxyl_beside_two_trapped_electrons_eV": {"r²SCAN": 0.96, "HSE06": 0.76, "DD-PBE0": 0.45, "HISS": 0.36, "HSE06, relaxed": 0.75}, "methods_agree_on_that_one's_sign": true, "notes": ["The defect was undone at 27 minima of charge +1, and the film gained under 0.05 eV at each."], "run_times": ["rough r²SCAN relaxations of a search, in our DFT code, 173 runs (150 to 151 atoms): 44 to 2,515 s each on 4 vCPUs (AMD EPYC, Intel Xeon).", "r²SCAN single points at the search's sites, with the search for lower states, in our DFT code, 4 runs (151 atoms): 708 to 6,939 s each on 8 vCPUs (AMD EPYC, Intel Xeon).", "r²SCAN relaxation and single point, in our DFT code, 16 runs (150 to 151 atoms): 115 to 334 s each on 8 vCPUs (AMD EPYC, Intel Xeon).", "single points in HSE06, DD-PBE0, HISS, with the search for lower states, in our DFT code, 19 runs (150 to 151 atoms): 454 to 1,953 s each on 16 vCPUs (AMD EPYC, Intel Xeon).", "HSE06 relaxation and single point, in our DFT code, 3 runs (151 atoms): 28 to 30 s each on one H100.", "single points in HSE06, DD-PBE0, HISS, with the search for lower states, in our DFT code, 8 runs (151 atoms): 36 to 54 s each on one H100.", "HSE06 relaxation and single point, in our DFT code, 11 runs (150 to 151 atoms): 262 to 579 s each on 16 vCPUs (AMD EPYC, Intel Xeon).", "rough r²SCAN relaxations of a search, in our DFT code (150 atoms): 28 s on 8 vCPUs (AMD EPYC).", "single points in r²SCAN, HSE06, DD-PBE0, HISS, with the search for lower states, in our DFT code (150 atoms): 3,629 s on 16 vCPUs (AMD EPYC).", "single points in HSE06, with the search for lower states, in our DFT code (150 atoms): 1,256 s on 16 vCPUs (AMD EPYC).", "the whole cell's rough r²SCAN force constants, by finite differences, in our DFT code, 15 runs (151 atoms): 4,155 to 11,652 s each on 4 vCPUs (AMD EPYC, Intel Xeon).", "r²SCAN saddle search and single point, in our DFT code, 13 runs (151 atoms): 180 to 512 s each on 8 vCPUs (AMD EPYC, Intel Xeon).", "HSE06 saddle search and single point, in our DFT code, 7 runs (151 atoms): 341 to 1,111 s each on 16 vCPUs (AMD EPYC, Intel Xeon).", "HSE06 saddle search and single point, in our DFT code, 6 runs (151 atoms): 21 to 50 s each on one H100.", "the whole cell's rough r²SCAN force constants, by finite differences, in our DFT code, 5 runs (151 atoms): 103 to 112 s each on one H100.", "the molecule H₂ in each method, in our DFT code (2 atoms): 64 s on one H200.", "r²SCAN force constants by finite differences, in our DFT code, 12 runs (151 atoms): 146 to 1,089 s each on 8 vCPUs (AMD EPYC, Intel Xeon)."]}